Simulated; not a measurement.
{"formula": "CsAuO", "space_group": "I4/mmm", "property": "lattice thermal conductivity", "of": {"temperature_K": 300}, "method": {"name": "the phonons' Boltzmann equation with three-phonon, four-phonon and isotope scattering, and wave-like tunnelling between branches, on forces from r²SCAN+rVV10", "program": "The DFT code, phono3py 4.13 and FourPhonon 1.3, with our own scripts for the force constants", "known_error": "In our test of r²SCAN near 300 K on 44 crystals that are bonded in three dimensions, it lay typically 13% above single crystals' measured values and 50% above polycrystals', and one in ten was off by a factor of 2."}, "notes": ["The crystal is taken as perfectly ordered, and any mixing of its elements on one kind of site, as in a solid solution, would usually lower the conductivity, and greatly if their masses differ widely.", "The conductivity is a mean over directions, for the perfect lattice as it is at 0 K, whether or not that survives to this temperature.", "The force constants were fitted to the forces in 76 randomly displaced supercells, with Born charges found by perturbation theory with r²SCAN.", "The strongest bonds set the cubic forces' share, which says little of a loosely held atom.", "The carriers' medians are weighted by the heat that each mode carries, and that of the free path needn't be the product of the other two. These medians follow whichever modes still carry the heat, so more scattering can raise them.", "Branches are counted from the lowest at each wavevector.", "The phonons' mesh has 882 wavevectors, and a listed mode's share of the heat is that of all its equivalent wavevectors together. The modes nearest Γ also stand for the longer waves that the mesh misses, so their shares, and those of the lowest frequencies, depend on the mesh.", "Tunnelling between branches is in the conductivity, and is left out of the shares of the heat and of the medians.", "Wavevectors q are in the reciprocal axes of the conventional cell.", "The values leave out spin–orbit coupling.", "The remaining notes are on the crystal's structure and ground state.", "In our tests on compounds of Rh, Ir, Pd, Pt or Au with oxygen or a halogen, the gap in r²SCAN+rVV10 was typically 30 to 50% narrower than HSE06's, which may itself be too wide."], "caution": "The crystal's structure or ground state is in some doubt; see the notes after the results.", "structure": {"cell": {"a": 10.092, "c": 6.137}, "sites": [["Cs", "8i", 0.2981, 0, 0], ["Au", "8h", 0.3532, 0.3532, 0], ["O", "8j", 0.2163, 0.5, 0]], "relaxed_in": "r²SCAN+rVV10", "starting_structure": "a calculated one from the Materials Project"}, "values": {"conductivity_W_per_m_K": 1.5, "conductivity_by_axis_W_per_m_K": {"a": 1.4, "b": 1.4, "c": 1.8}, "isotopically_pure_conductivity_W_per_m_K": 1.5, "conductivity_in_100_nm_grains_W_per_m_K": 1.2, "conductivity_by_axis_within_one_100_nm_grain_W_per_m_K": {"a": 1.0, "b": 1.0, "c": 1.5}, "frequency_below_which_heat_is_carried_in_100_nm_grains_cm-1": {"50%": 32, "90%": 66}, "percent_of_heat_by_the_lowest_three_branches_in_100_nm_grains": 58, "lattice_thermal_diffusivity_mm2_per_s": 1.1, "isochoric_heat_capacity_MJ_per_m3_K": 1.42, "heat_carriers": {"median_free_path_nm": 17, "median_speed_km_per_s": 1.2, "median_lifetime_ps": 13, "percent_of_heat_capacity_that_carries_half_the_heat": 2.4}, "frequency_below_which_heat_is_carried_cm-1": {"50%": 27, "90%": 61}, "percent_of_heat_by_frequency_cm-1": {"0 to 10": 11, "10 to 20": 22, "20 to 30": 23, "30 to 40": 16, "40 to 50": 12, "50 to 60": 6, "60 to 70": 4, "70 to 80": 3, "over 80": 3}, "percent_of_heat_by_branch": {"1": 26, "2": 19, "3": 22, "4": 8, "5": 7, "6": 5, "7 to 36": 14}, "modes_that_carry_the_most_heat": [{"branch": 3, "at": "q = (1/7, 0, 0)", "equivalent_wavevectors": 4, "frequency_cm-1": 12, "speed_km_per_s": 2.5, "lifetime_ps": 69, "percent_of_heat": 3.1}, {"branch": 1, "at": "q = (1/7, 0, 0)", "equivalent_wavevectors": 4, "frequency_cm-1": 4, "speed_km_per_s": 0.92, "lifetime_ps": 470, "percent_of_heat": 2.8}, {"branch": 3, "at": "q = (1/7, 0, 1/9)", "equivalent_wavevectors": 8, "frequency_cm-1": 19, "speed_km_per_s": 2.5, "lifetime_ps": 26, "percent_of_heat": 2.4}, {"branch": 1, "at": "q = (1/7, 1/7, 1/9)", "equivalent_wavevectors": 8, "frequency_cm-1": 11, "speed_km_per_s": 1.3, "lifetime_ps": 78, "percent_of_heat": 1.7}, {"branch": 3, "at": "q = (1/7, 1/7, 1/9)", "equivalent_wavevectors": 8, "frequency_cm-1": 21, "speed_km_per_s": 2.2, "lifetime_ps": 24, "percent_of_heat": 1.5}, {"branch": 2, "at": "q = (1/7, 0, 1/9)", "equivalent_wavevectors": 8, "frequency_cm-1": 12, "speed_km_per_s": 1.7, "lifetime_ps": 35, "percent_of_heat": 1.5}, {"branch": 2, "at": "q = (1/7, 1/7, 0)", "equivalent_wavevectors": 4, "frequency_cm-1": 10, "speed_km_per_s": 1.4, "lifetime_ps": 120, "percent_of_heat": 1.5}, {"branch": 3, "at": "q = (2/7, 1/7, 1/9)", "equivalent_wavevectors": 16, "frequency_cm-1": 28, "speed_km_per_s": 2.0, "lifetime_ps": 16, "percent_of_heat": 1.4}], "heat_capacity_weighted_anharmonic_linewidth_percent_of_frequency": 2.5, "cubic_forces_at_classical_thermal_displacements_percent_of_harmonic": 23, "four_phonon_percent_of_heat_carrying_phonons_scattering": 9, "tunnelling_percent_of_conductivity": 7}, "ground_state": {"method": "r²SCAN+rVV10", "program": "dft", "energy_above_hull_meV_per_atom": 0, "magnetic_order": "none"}, "notes_on_the_results": {"notes": ["The conductivity would be 10% higher without four-phonon scattering, and 1% higher in the relaxation-time approximation.", "Our own correction for the longest sound waves, which phono3py's mesh samples poorly, gives 8% of the conductivity.", "The grains' walls are taken to scatter every phonon. The conductivity in grains includes 0.11 W/(m K) of tunnelling, which was calculated again with the walls' scattering added to the modes' widths. The values by axis within one grain include tunnelling.", "Tunnelling isn't calculated again for the mean values without four-phonon scattering and with one isotope of each element, but is held at 0.11 W/(m K).", "By the fitted force constants, the lowest optical mode at Γ is 31 cm⁻¹, moving the atoms mostly along c, with 60% of its kinetic energy on Au and 34% on Cs; and the lowest mode of the waves that double the cell, at q = (1/2, 1/2, 0), is 20 cm⁻¹, moving the atoms mostly along c, with 65% of its kinetic energy on Au and 30% on Cs. Under 40 cm⁻¹ the fit can be off by tens of cm⁻¹, and can hide a weak instability. A mode can be low because its atoms are heavy, so these shares needn't show which atom is held most loosely.", "A separate calculation of its harmonic spectrum, by frozen waves, found no imaginary mode at its own wavevectors.", "The remaining notes are on the crystal's structure and ground state.", "Learned potentials relaxed some other structures of this formula and put them higher, and DFT didn't calculate them, so one may still be lower."]}, "run_times": {"this_property": ["Drawing of randomly displaced supercells: 1 s on 4 vCPUs (AMD EPYC).", "r²SCAN+rVV10 single point, 80 runs: from 8 s (36 atoms, 6 k-points) to 29 s (60 atoms, 12 k-points) on 16 vCPUs, summing to 23 min.", "r²SCAN DFPT permittivity and Born charges with their ground state (12 atoms, 45 k-points, further k-points of its own for the field's response): 19 s on 16 vCPUs (AMD EPYC).", "phono3py and FourPhonon, phonon Boltzmann transport with three-phonon scattering and randomly sampled four-phonon processes, after a fit of force constants to given forces (12 atoms, 882 three-phonon q-points): 4.8 min on 16 vCPUs (AMD EPYC).", "Together these used 7.5 vCPU-hours."]}}